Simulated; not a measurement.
{"formula": "Cs2SO4", "space_group": "Pnma", "property": "the optical frequencies, with the atoms that move in each", "method": {"name": "lattice dynamics at Γ, starting from the crystal as relaxed in PBE", "program": "our DFT code", "run_in": "PBE", "as_run": ["Our DFT code calculated the vibrations at Γ by perturbation theory in PBE, for the relaxed crystal."], "in_general": "The harmonic frequencies at the zone centre of the primitive cell are calculated in the ground state's own method and magnetic order, for a metal or an insulator. They leave out the longitudinal shift, anharmonicity and the rest of the zone, so they can't show that a crystal is stable. Against 15 or more crystals' measurements, r²SCAN's and HSE06's highest frequency was typically 2 or 3% off, more if soft. Our DFT code gives the force constants, or VASP the forces on displaced atoms, from which our own scripts take them. The scripts impose the crystal's symmetry and the acoustic sum rule, and find the modes."}, "notes": ["Our DFT code calculated the vibrations at Γ by perturbation theory in PBE, for the relaxed crystal."], "values": {"lowest_optical_vibration_at_Γ_in_cm⁻¹": 32, "highest_vibration_at_Γ_without_the_longitudinal_shift_in_cm⁻¹": 1085}, "structure": {"cell": {"a": 8.482, "b": 6.344, "c": 11.183}, "sites": [["Cs", "4c", 0.0081, 0.25, 0.1959], ["Cs", "4c", 0.3298, 0.25, 0.9103], ["S", "4c", 0.2612, 0.25, 0.5834], ["O", "4c", 0.204, 0.25, 0.4557], ["O", "4c", 0.4376, 0.25, 0.5869], ["O", "8d", 0.1992, 0.0564, 0.6453]], "relaxed_in": "PBE", "starting_structure": "a measured one from the Crystallography Open Database"}, "notes_on_the_results": {"notes": ["Optical vibrations at Γ in cm⁻¹, each with the element that has the largest share of its kinetic energy: 32 (76% Cs), 36 (90% Cs), 39 (99% Cs), 40 (70% Cs), 40 (97% Cs), 42 (89% Cs), 46 (90% Cs), 46 (98% Cs), 47 (97% Cs), 48 (98% Cs), 51 (96% Cs), 53 (87% Cs), 54 (85% Cs), 54 (73% Cs), 55 (98% Cs), 58 (86% Cs), 58 (78% Cs), 59 (90% Cs), 64 (88% Cs), 69 (67% O), 70 (60% O), 72 (80% Cs), 73 (78% Cs), 80 (61% O), 83 (56% O), 83 (80% O), 83 (75% O), 84 (59% O), 85 (51% O), 87 (80% O), 88 (81% O), 89 (90% O), 91 (94% O), 91 (70% O), 96 (89% O), 96 (83% O), 97 (75% O), 99 (73% O), 99 (81% O), 103 (68% O), 103 (87% O), 103 (57% O), 106 (90% O), 111 (68% O), 124 (62% O), 412 (100% O), 414 (100% O), 415 (100% O), 416 (100% O), 417 (100% O), 418 (100% O), 419 (100% O), 419 (100% O), 569 (78% O), 570 (79% O), 571 (80% O), 572 (78% O), 573 (78% O), 573 (78% O), 574 (78% O), 574 (78% O), 575 (79% O), 576 (81% O), 576 (79% O), 581 (81% O), 914 (100% O), 914 (100% O), 914 (100% O), 914 (100% O), 1024 (54% O), 1030 (54% O), 1033 (54% O), 1033 (54% O), 1033 (54% O), 1034 (54% O), 1034 (54% O), 1052 (55% O), 1064 (54% O), 1068 (54% O), 1075 (54% O), 1085 (54% O). In a polar crystal these are the transverse frequencies.", "Each element's frequency in cm⁻¹, if one of its atoms moved in every primitive cell, all in step, with the other atoms held, as a root mean square over sites and directions: Cs 57, S 760 and O 561. The root mean square of all the frequencies at Γ, with the three acoustic ones as zero, is 513 cm⁻¹."]}, "run_times": {"this_calculation": ["Our DFT code, PBE DFPT Γ-point phonons with their ground state (28 atoms, 18 k-points): 3.0 min on 16 vCPUs (AMD EPYC)."]}}